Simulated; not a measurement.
{"material": "CoTe2", "space_group": "P-3m1 (164)", "method": "Plane-wave PAW DFT in our DFT code, on a perfect, fully ordered crystal, which may really be disordered, or stable only at another pressure or temperature. The main method, r²SCAN, relaxed it at 0 K within its space group, and searched its primitive cell for a lower electronic or magnetic state. Its Fermi surface is in r²SCAN, PBEsol, LAK (the meta-GGA of Lebeda, Aschebrock and Kümmel), HSE06 and r²SCAN with spin–orbit coupling, all from that structure and any moments, with no further search. Spin–orbit coupling is left out unless it's named. The interpolated bands were cut into sheets at a row of energies, for a thermal mean at 295 K, and Chambers's formula was summed over the electrons' semiclassical orbits on them, without magnetic breakdown. Except in any section on phonons, the scattering isn't calculated. Every state is assumed to have either the same mean free path λ or the same relaxation time, whose size then cancels from the weak-field Hall coefficient.", "definitions": "The Hall tensor R is that of E = (R B) × J, and is negative for electrons. Its mean is a third of its trace. The Hall density is 1/|eR|, from that mean, and counts the carriers only for a single round pocket. ρλ is the resistivity times an equal path, and its mean is that of the mean conductivity. The Hall mobility is the size of the mean R over the mean resistivity, so in an anisotropic metal it mixes directions. It's left out where the anisotropy is extreme, or puts it above the mobility for every choice of axes. The ballistic conductance is per area of the named plane. x lies along a, y in the plane of a and b, and z at right angles to both.", "tests": "Our tests, as shares of a Hall tensor's largest component (or of 0.5e-10 m³/C, if that is more), for assumed scattering: in the main method, finer meshes and sheets moved about 4,000 metals' tensors at 0 K by a median 0.3%, about one in 100 by over 10%, and the worst by 56%. Our own sum over the triangles stands in for the orbits where the usual sheets failed, where ρλ differs over tenfold between directions, or where the tensors at 0 and 295 K lie very far apart. In PBEsol, VASP with BoltzTraP2 repeated 131 cells of up to 8 atoms within a median 2.5% for equal paths and 5% for equal times, though a tenth were over about 20% off, and the worst 73%. The finer settings moved the mean transverse magnetoresistance at 100 T nm by a median 0.3% of itself and up to 20%, where it's over 0.001%. HSE06's k-mesh is twice as coarse as the others', and neither it nor the phonons' meshes were tested.", "lab_check": "Our Hall coefficients missed their lab check, which was fixed beforehand for equal paths. In 15 nonmagnetic compounds at room temperature, two of them silicides and none an aluminide, the main method's differed from the measured ones by a median 59%, with one sign wrong, and 5 of 14 elements' signs were wrong too. For equal times the compounds' differed by 57%, with no sign wrong. With the phonons' own scattering they differed by 39%, with no sign wrong, in the 14 that gave a value. Most of the measurements are of films or were read off figures, and three doubtful ones were left out. Other studies of three of our worst misses, which we looked for only afterwards, differ from those used by up to tenfold and lie nearer to ours, so these figures may overstate our errors up to twofold.", "series": ["Crystals in P-3m1 with 2 Te and 1 X in the primitive cell: Hall coefficients"], "doubts": ["Dispersion may matter to its structure, and was left out, so any weakly bound layers or chains may lie too far apart.", "Some of these results are doubtful; see the notes after them."], "with_the_phonons'_scattering": {"method": "The linearised Boltzmann equation was solved at 295 K, at each functional's own 0 K lattice and without spin–orbit coupling, with harmonic phonons and their couplings from density-functional perturbation theory. It leaves out thermal expansion, anharmonicity, defects and all other scattering. The mean free path is ρλ over the resistivity, averaged over three axes.", "by_method": {"r²SCAN": {"Hall_coefficient_1e-10_m3_C": {"field along a": 1.61, "field along c": 0.984, "mean": 1.41}, "resistivity_uohm_cm": {"along a": 21.1, "along c": 51.5, "mean": 26.3}, "mean_free_path_nm": 6.06, "Hall_mobility_cm2_V_s": 5.3, "cell_lengths_A": [3.763, 3.763, 5.673]}, "PBEsol": {"Hall_coefficient_1e-10_m3_C": {"field along a": 0.448, "field along c": 1.16, "mean": 0.683}, "resistivity_uohm_cm": {"along a": 18.5, "along c": 41.5, "mean": 22.7}, "mean_free_path_nm": 6.09, "Hall_mobility_cm2_V_s": 3.0, "cell_lengths_A": [3.732, 3.732, 5.374]}, "RPBE": {"Hall_coefficient_1e-10_m3_C": {"field along a": 1.5, "field along c": 0.456, "mean": 1.15}, "resistivity_uohm_cm": {"along a": 30.1, "along c": 79.0, "mean": 37.9}, "mean_free_path_nm": 4.36, "Hall_mobility_cm2_V_s": 3.0, "cell_lengths_A": [3.812, 3.812, 5.849]}}, "the_resistivity's_lab_check": "This method missed its lab check. At room temperature the main method differed from the measured phonon-limited resistivities of 10 compounds by a factor of 1.6 on average (7 too low). Studies of one compound can differ by 70%. It differed from 16 less certain values, most of which include defects' resistance, by a factor of 1.9 on average (15 too low)."}, "Hall_coefficient_at_295_K_for_assumed_scattering_1e-10_m3_C": {"r²SCAN": {"equal_mean_free_paths": {"field along a": 2.59, "field along c": 4.07, "mean": 3.08}, "equal_relaxation_times": {"field along a": 2.09, "field along c": 2.78, "mean": 2.32}}, "PBEsol": {"equal_mean_free_paths": {"field along a": 2.43, "field along c": 3.86, "mean": 2.91}, "equal_relaxation_times": {"field along a": 1.68, "field along c": 2.31, "mean": 1.89}}, "LAK": {"equal_mean_free_paths": {"field along a": 2.76, "field along c": 4.2, "mean": 3.24}, "equal_relaxation_times": {"field along a": 2.65, "field along c": 3.32, "mean": 2.87}}, "HSE06": {"equal_mean_free_paths": {"field along a": 2.93, "field along c": 4.33, "mean": 3.4}, "equal_relaxation_times": {"field along a": 2.99, "field along c": 3.86, "mean": 3.28}}, "r²SCAN with spin–orbit coupling": {"equal_mean_free_paths": {"field along a": 2.51, "field along c": 4.26, "mean": 3.09}, "equal_relaxation_times": {"field along a": 1.28, "field along c": 2.31, "mean": 1.62}}}, "its_mean_for_equal_paths": {"sign": "All 5 methods with a value have it positive, though they share that assumption.", "range_across_methods_1e-10_m3_C": 0.49, "as_percent_of_their_mean_size": 16.0}, "from_that_mean": {"r²SCAN": {"sign": "as of holes", "Hall_density_1e22_per_cm3": 2.02, "Hall_density_per_atom": 0.469, "Hall_mobility_for_each_nm_of_path_cm2_V_s": 1.94}, "PBEsol": {"sign": "as of holes", "Hall_density_1e22_per_cm3": 2.15, "Hall_density_per_atom": 0.498, "Hall_mobility_for_each_nm_of_path_cm2_V_s": 1.88}, "LAK": {"sign": "as of holes", "Hall_density_1e22_per_cm3": 1.93, "Hall_density_per_atom": 0.446, "Hall_mobility_for_each_nm_of_path_cm2_V_s": 2.01}, "HSE06": {"sign": "as of holes", "Hall_density_1e22_per_cm3": 1.84, "Hall_density_per_atom": 0.426, "Hall_mobility_for_each_nm_of_path_cm2_V_s": 2.13}, "r²SCAN with spin–orbit coupling": {"sign": "as of holes", "Hall_density_1e22_per_cm3": 2.02, "Hall_density_per_atom": 0.468, "Hall_mobility_for_each_nm_of_path_cm2_V_s": 1.85}}, "by_band_in_r²SCAN_for_equal_paths": {"about": "The bands near the Fermi level, upwards in energy, but for those with next to no part. Two that a screw axis sticks together on a face of the zone count as one.", "bands": [{"percent_of_the_conductivity": 11.1, "part_of_the_mean_Hall_coefficient_1e-10_m3_C": 1.01}, {"percent_of_the_conductivity": 28.7, "part_of_the_mean_Hall_coefficient_1e-10_m3_C": 0.681}, {"percent_of_the_conductivity": 60.2, "part_of_the_mean_Hall_coefficient_1e-10_m3_C": 1.39}]}, "magnetoresistance": {"about": "The rise of the resistivity in a field, in % and to no finer than 0.001, for equal paths. It depends only on the field times the path. A mean is over fields and currents along x, y and z. These values have no lab check.", "transverse_mean": {"r²SCAN": {"100 T nm": 0.3, "1000 T nm": 15.0}, "PBEsol": {"100 T nm": 0.4, "1000 T nm": 16.0}, "LAK": {"100 T nm": 0.29, "1000 T nm": 14.0}, "HSE06": {"100 T nm": 0.49, "1000 T nm": 15.0}, "r²SCAN with spin–orbit coupling": {"100 T nm": 0.26, "1000 T nm": 14.0}}, "longitudinal_mean": {"r²SCAN": {"100 T nm": 0.24, "1000 T nm": 12.0}, "PBEsol": {"100 T nm": 0.3, "1000 T nm": 14.0}, "LAK": {"100 T nm": 0.21, "1000 T nm": 11.0}, "HSE06": {"100 T nm": 0.28, "1000 T nm": 10.0}, "r²SCAN with spin–orbit coupling": {"100 T nm": 0.23, "1000 T nm": 13.0}}, "in_r²SCAN_at_100_T_nm": {"field along x": {"current along x": 0.12, "current along y": 0.16, "current along z": 0.34}, "field along y": {"current along x": 0.16, "current along y": 0.12, "current along z": 0.34}, "field along z": {"current along x": 0.39, "current along y": 0.39, "current along z": 0.48}}}, "Fermi_surface": {"r²SCAN": {"rho_lambda_1e-16_ohm_m2": {"along a": 12.7, "along c": 31.6, "mean": 15.9}, "mean_speed_1e5_m_s": 6.35, "ballistic_conductance_1e15_S_m2": {"(0001)": 0.33, "(10-10)": 0.539, "(11-20)": 0.545, "(10-11)": 0.489}}, "PBEsol": {"rho_lambda_1e-16_ohm_m2": {"along a": 12.4, "along c": 30.8, "mean": 15.5}, "mean_speed_1e5_m_s": 5.87, "ballistic_conductance_1e15_S_m2": {"(0001)": 0.343, "(10-10)": 0.553, "(11-20)": 0.563, "(10-11)": 0.509}}, "LAK": {"rho_lambda_1e-16_ohm_m2": {"along a": 12.9, "along c": 31.8, "mean": 16.1}, "mean_speed_1e5_m_s": 6.72, "ballistic_conductance_1e15_S_m2": {"(0001)": 0.321, "(10-10)": 0.531, "(11-20)": 0.534, "(10-11)": 0.477}}, "HSE06": {"rho_lambda_1e-16_ohm_m2": {"along a": 13.1, "along c": 28.4, "mean": 16.0}, "mean_speed_1e5_m_s": 8.62, "ballistic_conductance_1e15_S_m2": {"(0001)": 0.339, "(10-10)": 0.532, "(11-20)": 0.527, "(10-11)": 0.47}}, "r²SCAN with spin–orbit coupling": {"rho_lambda_1e-16_ohm_m2": {"along a": 13.3, "along c": 34.5, "mean": 16.7}, "mean_speed_1e5_m_s": 5.87, "ballistic_conductance_1e15_S_m2": {"(0001)": 0.307, "(10-10)": 0.516, "(11-20)": 0.523, "(10-11)": 0.459}}}, "at_0_K": {"Hall_coefficient_1e-10_m3_C": {"r²SCAN": {"equal_mean_free_paths": {"field along a": 2.59, "field along c": 4.07, "mean": 3.08}, "equal_relaxation_times": {"field along a": 2.09, "field along c": 2.77, "mean": 2.32}}}, "largest_change_of_a_component_with_finer_meshes_and_sheets_in_r²SCAN": {"equal_mean_free_paths": {"1e-10_m3_C": 0.005, "percent_of_the_largest_component": 0.1}, "equal_relaxation_times": {"1e-10_m3_C": 0.003, "percent_of_the_largest_component": 0.1}}}, "copper_calculated_likewise": {"Hall_coefficient_at_295_K_1e-10_m3_C": {"with_the_phonons'_scattering": {"r²SCAN": -0.399, "PBEsol": -0.389, "RPBE": -0.477}, "equal_mean_free_paths": {"r²SCAN": -0.357, "PBEsol": -0.358, "LAK": -0.35, "HSE06": -0.375}, "equal_relaxation_times": {"r²SCAN": -0.452, "PBEsol": -0.453, "LAK": -0.444, "HSE06": -0.472}}, "transverse_magnetoresistance_at_100_T_nm_percent": {"r²SCAN": 0.027, "PBEsol": 0.027, "LAK": 0.027, "HSE06": 0.028}}, "structure_in_r²SCAN": {"conventional_cell": {"lengths_A": [3.7626, 3.7626, 5.6734], "angles_deg": [90.0, 90.0, 120.0]}, "primitive_vectors_A": [[3.7626, 0.0, 0.0], [-1.8813, 3.2585, 0.0], [0.0, 0.0, 5.6734]], "fractional_sites": [["Co", 0.0, 0.0, 0.0], ["Te", 0.3333, 0.6667, 0.2326], ["Te", 0.6667, 0.3333, 0.7674]]}, "notes_on_the_results": {"doubts": ["In HSE06 the program warned of a possible lower state, with a gap or unpaired spins, though true metals can get that warning too. None was searched for.", "In r²SCAN its ρλ differs 2.5-fold between directions, so a polycrystal's Hall coefficient can lie far from this mean."]}, "run_times": ["r²SCAN relaxation of the crystal, with a search for lower electronic states, in our DFT code (3 atoms): 92 s on 32 vCPUs (Intel Xeon).", "r²SCAN Fermi sheets at 295 K, with their orbits in a magnetic field, in our DFT code (3 atoms): 69 s on 16 vCPUs (Intel Xeon).", "r²SCAN Fermi sheets at 0 K, with their orbits in a magnetic field, in our DFT code, 2 runs (3 atoms): 21 to 61 s each on 16 vCPUs (Intel Xeon).", "PBEsol Fermi sheets at 295 K, with their orbits in a magnetic field, in our DFT code (3 atoms): 32 s on 16 vCPUs (Intel Xeon).", "LAK Fermi sheets at 295 K, with their orbits in a magnetic field, in our DFT code (3 atoms): 33 s on 16 vCPUs (Intel Xeon).", "HSE06 Fermi sheets at 295 K, with their orbits in a magnetic field, in our DFT code (3 atoms): 131 s on 16 vCPUs (Intel Xeon).", "r²SCAN with spin–orbit coupling Fermi sheets at 295 K, with their orbits in a magnetic field, in our DFT code (3 atoms): 49 s on 16 vCPUs (AMD EPYC).", "r²SCAN phonons and their Hall coefficient, in our DFT code (3 atoms): 691 s on 32 vCPUs (AMD EPYC 9755).", "PBEsol relaxation of the crystal, with a search for lower electronic states, in our DFT code (3 atoms): 31 s on 32 vCPUs (AMD EPYC).", "PBEsol phonons and their Hall coefficient, in our DFT code (3 atoms): 388 s on 32 vCPUs (AMD EPYC).", "RPBE relaxation of the crystal, with a search for lower electronic states, in our DFT code (3 atoms): 58 s on 32 vCPUs (AMD EPYC 9755).", "RPBE phonons and their Hall coefficient, in our DFT code (3 atoms): 324 s on 32 vCPUs (AMD EPYC)."]}